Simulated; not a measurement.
{"reaction": "Ga(Me-amd) → Ga + Me-amd", "what": "Loss of Me-amd from (N,N'-dimethylacetamidinato)gallium as a radical, in the gas", "ligands": {"Me-amd": "N,N'-dimethylacetamidinato"}, "about": "Each species is calculated as one uncharged molecule in vacuum, in its lowest form found, whatever its form in a real solid, liquid or vapour. Molecules are chosen to fill series, and some have never been made.", "series": ["Loss of Me-amd from M(Me-amd) as a radical, in the gas", "Loss of X from GaX as a radical, in the gas"], "method": {"program": "The DFT code, in Gaussian basis sets, with all electrons and scalar relativity (X2C).", "structures": "Shapes, conformers and spins were searched with the learned potential OrbMol-v2. The lowest few of each spin were then relaxed in PBE0-D3(BJ), which also gave the harmonic vibrations. That used x2c-TZVPPall on C and H, and the energies' basis on other atoms.", "energies": "Single points on those structures, each with a search for lower electronic states, in x2c-TZVPPall (quadruple zeta from K on) with added diffuse functions, and with no counterpoise correction. Open shells are unrestricted, and so is a singlet where that lowers it. Each species has the spin that is lowest in ωB97M-V, which is the main method. ωB97M(2) is a double hybrid.", "CCSD(T)": "On restricted Hartree–Fock orbitals, in x2c-TZVPPall, plus MP2's change on going to x2c-QZVPPall with added diffuse functions. Hf to Hg instead have cc-pwCVTZ-PP and cc-pwCVQZ-PP, with core potentials. The valence is correlated, with any shells just under it, and the rest is frozen. It isn't extrapolated to a complete basis. Where CCSD(T)'s reference wasn't Hartree–Fock's lowest determinant, both runs of MP2 kept that reference, by maximum overlap. ", "thermal_terms": "An ideal gas at 1 bar, of rigid rotors with PBE0-D3(BJ)'s unscaled harmonic vibrations. The entropy of modes under about 100 cm⁻¹ is damped by Grimme's formula. Only one conformer counts, so entropies and free energies of floppy molecules are rough. All the methods share these terms, and the spin–orbit shift.", "charges_and_bond_orders": "Intrinsic charges and spin populations come from the DFT code's own form of intrinsic atomic orbitals, and bond orders are Wiberg–Mayer indices in similar orbitals.", "spin_orbit_coupling": "Only degenerate radicals' first-order lowering is counted, from their PBE0 orbitals, or for a free atom from the DFT code's built-in PBE atom."}, "check_against_measurements": "This reaction counts as unchecked, as the check had too few cases like it. On 36 measured main-group bond enthalpies (nearly all to H, halogens or alkyls, and none of them to Ga or In), ωB97M-V is off by a mean of 10 kJ/mol (3.1%), and passes the marks that were set beforehand.", "check_of_the_search": "Of 139 random reactions that were searched again, with 2.5 times the effort and other random starts, 0 of 263 species and 2 of 32 saddles came out over 4 kJ/mol lower. The largest fall in a barrier was 41 kJ/mol (13%). The reaction enthalpies moved by a mean of 0.1 kJ/mol (0.04%). That leaves out 1 whose repeat hadn't ended.", "doubts": ["Some of these results are doubtful; see the notes after them."], "products_less_reactants": {"enthalpy_at_298_K_kJ_per_mol": {"ωB97M-V": 348.4, "PBE0-D3(BJ)": 343.0, "r²SCAN-D4": 341.3, "ωB97M(2)": 359.5, "CCSD(T)": 353.8}, "agreement": "The 5 values agree on its sign. They span 18 kJ/mol, or 5% of ωB97M-V's.", "its_parts_kJ_per_mol": {"ωB97M-V electronic energy": 361.5, "spin–orbit shift": -7.1, "PBE0-D3(BJ) zero-point energy": -6.8, "heating to 298 K": 0.9}, "PBE0-D3(BJ)_entropy_at_298_K_J_per_mol_K": 124, "ωB97M-V_Gibbs_energy_at_1_bar_kJ_per_mol": {"298 K": 311, "500 K": 284, "700 K": 257}, "D3(BJ)_dispersion's_part_of_PBE0's_value_kJ_per_mol": 8.1}, "the_broken_bond_in_PBE0-D3(BJ)": {"ligand": "Me-amd", "binds": "by 2 of its 2 possible donor atoms", "distances_Å": {"Ga–N": [2.115, 2.124]}, "sum_of_those_bonds'_orders": 1.06, "ligand's_intrinsic_charge_e": -0.31, "ligand's_Bader_charge_e": -0.64, "electronic_energy_to_part_the_unrelaxed_fragments_kJ_per_mol": 381, "their_relaxation_afterwards_kJ_per_mol": {"the rest": 0, "the ligand": -27}}, "ceilings_on_the_rate": {"method": "A rough ceiling, as no path was searched: the equilibrium constant, times the rate at which the two products would rejoin if every collision of hard spheres 5 Å across did so, and at most kT/h. A barrier to rejoining, a change of spin or the need to line up makes the real rate lower, perhaps by powers of ten. It's the forward rate alone, in the high-pressure limit, so a small molecule at a reactor's pressure can be far slower, and a surface far faster. The rates aren't checked against measurements, and an error of 10 kJ/mol changes one 8-fold at 300 °C. The methods share their entropies, whose error can be tenfold too, and isn't in the spread.", "200 °C": {"log10_of_the_rate_per_s": {"ωB97M-V": -22.0, "PBE0-D3(BJ)": -21.4, "r²SCAN-D4": -21.2, "ωB97M(2)": -23.2, "CCSD(T)": -22.6}, "spread_across_methods_in_powers_of_ten": 2.0, "in_ωB97M-V": {"set_by": "the products' parting", "ΔH_kJ_per_mol": 349, "log10_of_the_prefactor_of_exp(−ΔH/RT)_per_s": 16.6}}, "300 °C": {"log10_of_the_rate_per_s": {"ωB97M-V": -15.3, "PBE0-D3(BJ)": -14.8, "r²SCAN-D4": -14.6, "ωB97M(2)": -16.3, "CCSD(T)": -15.7}, "spread_across_methods_in_powers_of_ten": 1.7, "in_ωB97M-V": {"set_by": "the products' parting", "ΔH_kJ_per_mol": 350, "log10_of_the_prefactor_of_exp(−ΔH/RT)_per_s": 16.6}}, "400 °C": {"log10_of_the_rate_per_s": {"ωB97M-V": -10.5, "PBE0-D3(BJ)": -10.1, "r²SCAN-D4": -9.9, "ωB97M(2)": -11.4, "CCSD(T)": -10.9}, "spread_across_methods_in_powers_of_ten": 1.4, "in_ωB97M-V": {"set_by": "the products' parting", "ΔH_kJ_per_mol": 350, "log10_of_the_prefactor_of_exp(−ΔH/RT)_per_s": 16.7}}}, "species": [{"species": "Ga(Me-amd)", "name": "(N,N'-dimethylacetamidinato)gallium", "formula": "C4H9GaN2", "spin": "singlet", "spins_tried": ["singlet", "triplet"], "starts_relaxed": {"by the learned potential": 30, "by DFT, until clearly higher": 2}, "in_PBE0-D3(BJ)": {"bonds_to_the_centre": [{"ligand": "Me-amd", "count": 1, "binds": "by 2 of its 2 possible donor atoms", "distances_Å": {"Ga–N": [2.115, 2.124]}, "sum_of_those_bonds'_orders": 1.06, "ligand's_intrinsic_charge_e": -0.31}], "angles_degrees": {"N–Ga–N": [63]}, "centre's_charge_e": {"intrinsic": 0.31, "Bader": 0.64}, "dipole_moment_D": 2.85, "highest_filled_level_eV": -5.66, "orbital_gap_eV": 4.71, "zero_point_energy_kJ_per_mol": 340.9, "entropy_at_298_K_J_per_mol_K": 406, "strongest_harmonic_infrared_bands_[cm⁻¹,km/mol]": [[1258, 128], [1434, 145], [1559, 85], [1590, 371], [2987, 234]], "atoms_Å": "Ga 0.000 0.000 0.000; C -2.372 2.405 -0.094; N -1.780 1.138 0.220; C -2.471 0.070 0.575; C -3.958 0.028 0.728; N -1.704 -0.991 0.769; C -2.231 -2.278 1.110; H -2.878 2.861 0.766; H -1.584 3.094 -0.401; H -3.094 2.356 -0.919; H -4.218 -0.329 1.727; H -4.413 1.003 0.571; H -4.386 -0.681 0.015; H -2.746 -2.280 2.080; H -1.409 -2.991 1.183; H -2.935 -2.670 0.364"}}, {"species": "Ga", "name": "gallium atom", "formula": "Ga", "spin": "doublet", "⟨S²⟩_in_ωB97M-V": 0.753, "spins_tried": ["doublet", "quartet"], "in_PBE0-D3(BJ)": {"centre's_intrinsic_spin_population": 1.0, "dipole_moment_D": 0.0, "highest_filled_level_eV": -3.76, "orbital_gap_eV": 1.87, "zero_point_energy_kJ_per_mol": 0.0, "entropy_at_298_K_J_per_mol_K": 169, "atoms_Å": "Ga 0.000 0.000 0.000"}}, {"species": "Me-amd", "name": "the neutral radical of the N,N'-dimethylacetamidinato ligand", "formula": "C4H9N2", "smiles": "C[N]C(C)=NC", "spin": "doublet", "⟨S²⟩_in_ωB97M-V": 0.786}], "notes_on_the_results": {"doubts": ["The DFT code warned of Me-amd in CCSD(T) (reference not lowest), so that method's value is less sure."]}, "run_times": ["search over shapes, conformers and spins, with the learned potential OrbMol-v2, 2 runs (15 to 16 atoms): 53 to 58 s each on 4 vCPUs (AMD EPYC).", "PBE0-D3(BJ) relaxations and vibrations, in the DFT code (16 atoms): 207 s on 8 vCPUs (AMD EPYC).", "single points in four functionals, with PBE0's charges and bond orders, in the DFT code (16 atoms): 97 s on 8 vCPUs (AMD EPYC).", "PBE0-D3(BJ) relaxations and vibrations, in the DFT code, 2 runs (1 to 15 atoms): 8 to 69 s each on 4 vCPUs (AMD EPYC).", "single points in four functionals, with PBE0's charges and bond orders, in the DFT code, 2 runs (1 to 15 atoms): 12 to 68 s each on 4 vCPUs (AMD EPYC).", "CCSD(T) in a triple-zeta basis, and MP2 in a quadruple-zeta one, in the DFT code, 3 runs (15 to 16 atoms): 283 to 522 s each on 16 vCPUs (AMD EPYC).", "CCSD(T) in a triple-zeta basis, and MP2 in a quadruple-zeta one, in the DFT code (1 atoms): 7 s on 4 vCPUs (AMD EPYC).", "PBE0-D3(BJ) single points of the two unrelaxed fragments, in the DFT code (15 atoms): 14 s on 4 vCPUs (AMD EPYC)."]}